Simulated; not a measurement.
{"formula": "Cd2B2O5", "space_group": "P-1", "property": "relaxed structure and formation energy", "method": {"name": "r²SCAN", "program": "dft", "known_error": "On oxides and halides in our tests, it missed measured formation enthalpies by 0.07 eV per atom and volumes by 1% on average. Its competing phases and elements may have used any of our builds. Put on one zero, their energies agreed within 0.13 meV per atom in nine of ten, but about one magnetic run in fifty ended in another state."}, "notes": ["A learned potential took the relaxation's first steps, and DFT finished it. No distortion of lower symmetry was looked for, except any that an order of spins or orbitals brings, so the crystal may be unstable against one.", "The hull is built from a list of measured and predicted phases of these elements, in the same method. Most of those were relaxed by a learned potential and then loosely by DFT, which in a few left the potential's cell as it was.", "A label such as Cd1 counts that element's sites, in the structure's order.", "The formation energy is relative to hcp Cd, α-rhombohedral B and O₂ molecules.", "Our list of phases has no other structure of this formula, so none was compared.", "The gap in r²SCAN is typically 20 to 30% too narrow, by our tests."], "structure": {"cell": {"a": 3.45, "b": 6.372, "c": 9.965, "alpha": 105.72, "beta": 90.78, "gamma": 91.82}, "sites": [["Cd", "2i", 0.2257, 0.3473, 0.0924], ["Cd", "2i", 0.2495, 0.7764, 0.6255], ["B", "2i", 0.3227, 0.8745, 0.1813], ["B", "2i", 0.3284, 0.3274, 0.656], ["O", "2i", 0.2007, 0.0802, 0.1981], ["O", "2i", 0.2569, 0.2922, 0.5177], ["O", "2i", 0.2713, 0.705, 0.0645], ["O", "2i", 0.2737, 0.524, 0.7495], ["O", "2i", 0.4767, 0.1527, 0.6999]], "relaxed_in": "r²SCAN", "before_relaxation": {"source": "a measured one from the Crystallography Open Database", "space_group": "P-1", "cell": {"a": 3.449, "b": 6.36, "c": 9.95, "alpha": 105.44, "beta": 90.81, "gamma": 91.93}, "sites": [["Cd", "2i", 0.2252, 0.3475, 0.093], ["Cd", "2i", 0.249, 0.7784, 0.625], ["B", "2i", 0.32, 0.8736, 0.18], ["B", "2i", 0.3291, 0.3271, 0.6555], ["O", "2i", 0.1972, 0.0792, 0.1965], ["O", "2i", 0.257, 0.2897, 0.5167], ["O", "2i", 0.2724, 0.7037, 0.0631], ["O", "2i", 0.2747, 0.5244, 0.7479], ["O", "2i", 0.4788, 0.1526, 0.7003]]}}, "values": {"formation_energy_eV_per_atom": -2.055, "energy_above_hull_meV_per_atom": 0, "cohesive_energy_eV_per_atom": 5.25, "band_gap_eV": 3.17, "gap_is_direct": false, "least_direct_gap_eV": 3.18, "density_g_per_cm3": 5.14, "volume_Å3_per_atom": 11.71, "magnetic_order": "none", "dimensions_of_bonding": 3, "is_polar": false, "nearest_neighbours_Å": {"B–O": 1.35, "Cd–O": 2.2}, "neighbours": {"Cd1": "6 O at 2.23 to 2.37 Å [CdO₆ octahedron, angles 81 to 110°]", "Cd2": "6 O at 2.20 to 2.54 Å [1 more O at 2.98 Å]", "B1 and B2": "3 O at 1.35 to 1.42 Å", "O1, O3 and O4": "1 B at 1.36 Å and 3 Cd at 2.23 to 2.54 Å", "O2": "1 B at 1.35 Å and 2 Cd at 2.20 and 2.21 Å", "O5": "2 B at 1.41 and 1.42 Å (137° apart) and 1 Cd at 2.41 Å"}, "shortest_distances_of_other_pairs_Å": {"Cd–Cd": 3.41}, "lowest_mixture_of_other_formulas": [{"formula": "Cd3(BO3)2", "space_group": "Pnnm", "share_of_atoms": 0.733, "formation_energy_eV_per_atom": -1.921, "structure_is_from": "the Materials Project"}, {"formula": "CdB4O7", "space_group": "Pbca", "share_of_atoms": 0.267, "formation_energy_eV_per_atom": -2.412, "structure_is_from": "the Materials Project"}], "energy_above_that_mixture_meV_per_atom": -3}, "measured": ["Measured at an unlisted temperature: a = 3.449 Å, b = 6.360 Å, c = 9.950 Å, α = 105.44°, β = 90.81° and γ = 91.93° (Weil, Acta Crystallographica E, 2003; COD 2202291). The relaxed volume is 0.2% larger. In the measured cell, the relaxed fractional coordinates put every atom within 0.02 Å of its measured place.", "Measured: volume 11.68 Å³/atom (293 K, diffraction)."], "notes_on_the_results": {"notes": ["Through its 6 O, Cd1 shares edges with 6 Cd, and corners with 6 B. Through its 6 O, Cd2 shares edges with 4 Cd and 1 B, and corners with 5 B. Through its 3 O, B1 shares an edge with 1 Cd, and corners with 5 Cd and 1 B (B–O–B 137°). Through its 3 O, B2 shares corners with 6 Cd and 1 B (B–O–B 137°).", "The relaxed crystal is itself among the listed phases, one from the Materials Project, and the Materials Project or the COD lists a sample in its space group.", "No moments survive from a start with parallel spins.", "The band gap is indirect, from a point near k = (0.33, 0, −0.33) to Γ. The least direct gap lies at Γ. Here k is in the reciprocal axes of the conventional cell."]}, "run_times": {"relaxation_and_ground_state": ["r²SCAN single point, 2 runs (18 atoms): 9 s (48 k-points, spin-polarised) and 12 s (180 k-points) on 16 vCPUs (AMD EPYC).", "r²SCAN relaxation (18 atoms, 48 k-points, 6 steps): 6 s on 16 vCPUs (AMD EPYC).", "r²SCAN single point with band energies (18 atoms, 48 k-points, bands at 179 k-points): 11 s on 16 vCPUs (AMD EPYC).", "r²SCAN single point with band energies (18 atoms, 48 k-points, bands at 22 k-points): 14 s on 4 vCPUs (AMD EPYC).", "Together these used 11 vCPU-minutes."]}}